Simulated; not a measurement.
{"formula": "KH3As4O12", "space_group": "P1", "property": "refractive index and optical absorption", "method": {"name": "r²SCAN by independent particles, moved to HSE06's gap, without excitons, local fields, phonons or spin–orbit coupling", "program": "dft", "known_error": "In our tests on 54 crystals with direct gaps over 1.2 eV, it missed the refractive index measured below the gap by 3% on average, while Abbe numbers were about a quarter too high, and absorption near the edge was often only half the measured."}, "notes": ["The remaining notes are on the crystal's structure and ground state.", "The gap in r²SCAN is typically 20 to 30% too narrow, by our tests."], "structure": {"cell": {"a": 5.168, "b": 6.985, "c": 7.617, "alpha": 63.48, "beta": 79.33, "gamma": 84.58}, "sites": [["K", "1a", 0.0057, -0.0089, 0.003], ["H", "1a", 0.4918, 0.3486, 0.7189], ["H", "1a", 0.5012, 0.6593, 0.2828], ["H", "1a", 0.9745, 0.4965, 0.982], ["As", "1a", 0.1517, 0.3339, 0.31], ["As", "1a", 0.3991, 0.8847, 0.4266], ["As", "1a", 0.5927, 0.1294, 0.5696], ["As", "1a", 0.8375, 0.6839, 0.6813], ["O", "1a", 0.0965, 0.5476, 0.1085], ["O", "1a", 0.107, 0.7158, 0.5035], ["O", "1a", 0.2259, 0.1198, 0.2549], ["O", "1a", 0.3056, 0.9659, 0.6251], ["O", "1a", 0.418, 0.3749, 0.3941], ["O", "1a", 0.4838, 0.1932, 0.7698], ["O", "1a", 0.5066, 0.8152, 0.2298], ["O", "1a", 0.5759, 0.6325, 0.6036], ["O", "1a", 0.6912, 0.0403, 0.3753], ["O", "1a", 0.7673, 0.8887, 0.746], ["O", "1a", 0.8845, 0.4598, 0.8871], ["O", "1a", 0.8884, 0.2894, 0.4985]], "relaxed_in": "r²SCAN", "starting_structure": "a calculated one from the Materials Project"}, "values": {"refractive_index_at_long_wavelengths": 1.69, "electronic_permittivity": 2.86, "refractive_index_at_589_nm": 1.71, "refractive_index_at_589_nm_by_polarisation": {"at 39° from a": 1.69, "at 47° from b": 1.71, "at 35° from c": 1.72}, "birefringence_at_long_wavelengths": 0.032, "birefringence_at_589_nm": 0.031, "abbe_number": 52, "onset_of_direct_absorption_at_1_per_μm_eV": 5.41, "onset_above_band_gap_eV": 0.24, "onset_of_direct_absorption_at_10_per_μm_eV": 6.26, "direct_absorption_at_589_nm_per_μm": 0, "efficiency_of_an_ideal_solar_cell_0.5_μm_thick_by_direct_absorption_percent": 0.0}, "ground_state": {"method": "r²SCAN", "program": "dft", "energy_above_hull_meV_per_atom": 0, "magnetic_order": "none"}, "notes_on_the_results": {"notes": ["Every transition is moved up by 1.27 eV, which makes the least direct gap 5.20 eV, as in HSE06. The band gap in HSE06 is 5.17 eV, and without phonons nothing is absorbed between the two.", "The transition across r²SCAN's least direct gap, at Γ, is weak: its Kane energy 2|p|²/m is 0.54 eV, as a mean over polarisations. That is summed over the 2 transitions within about 0.03 eV of the lowest. The first transition at that point whose mean Kane energy is 1 eV or more lies 1.08 eV higher.", "Some polarisation reaches 1 per μm at 5.24 eV, and at 5.75 eV all of them do, a spread of 0.51 eV. The first polarisation lies at 32° from a and the last at 12° from c, 88° apart.", "The onsets share the error of HSE06's gap. In our tests on crystals other than halides to which it gave 4 to 6 eV, HSE06 missed 14 measured band gaps by 0.4 eV on average, nearly always too narrow, and 28 edges of absorption by as much, either way."]}, "run_times": {"this_property": ["HSE06 single point with band energies (20 atoms, 36 k-points, bands at 7 k-points): 22 s on 16 vCPUs (AMD EPYC).", "r²SCAN single point with independent-particle optics (20 atoms, 80 k-points, 40-point k-mesh for the optics, 127 bands, k·p interpolation between the k-points): 21 s on 16 vCPUs (AMD EPYC).", "r²SCAN single point with independent-particle optics (20 atoms, 80 k-points, 1 k-point for the optics, 33 empty bands): 19 s on 16 vCPUs (AMD EPYC).", "Together these used 17 vCPU-minutes."]}}